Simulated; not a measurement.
{"formula": "In2SeS2", "space_group": "I4_1md", "property": "effective masses", "method": {"name": "r²SCAN+rVV10 without spin–orbit coupling or phonons, as the bare bands' conductivity masses, averaged over each edge's carriers at 300 K", "program": "The DFT code and BoltzTraP2 26.3.1"}, "notes": ["A carrier's mass is the harmonic mean over directions.", "The distance to the next band is the least at one k-point, among the states within 0.1 eV of the edge.", "Spin–orbit coupling on its heavy atoms can change the masses markedly.", "Spin–orbit coupling splits a degenerate valence top, and can make the holes' density-of-states mass lighter.", "The remaining notes are on the crystal's structure and ground state.", "The gap in r²SCAN+rVV10 is typically 20 to 30% too narrow, by our tests."], "caution": "Some of these results are doubtful; see the notes after them.", "structure": {"cell": {"a": 7.323, "c": 11.256}, "sites": [["In", "8b", 0, 0.2339, 0], ["Se", "4a", 0, 0, 0.6068], ["S", "8b", 0, 0.2498, 0.2192]], "relaxed_in": "r²SCAN+rVV10", "starting_structure": "a calculated one, made by putting other elements into a structure from the Materials Project or the Crystallography Open Database and relaxing it with the learned potential PET-OMat"}, "values": {"electron_mass_mₑ": 0.28, "electron_masses_by_direction_mₑ": {"in the ab plane": 0.28, "along c": 0.29}, "electron_density_of_states_mass_mₑ": 0.27, "effective_density_of_conduction_states_at_300_K_per_cm3": 3.6e+18, "conduction_bottom_at": "Γ", "distance_to_the_next_conduction_band_eV": 0.98, "hole_mass_mₑ": 3.7, "hole_masses_by_direction_mₑ": {"in the ab plane": 3.5, "along c": 4.5}, "hole_density_of_states_mass_mₑ": 5.4, "effective_density_of_valence_states_at_300_K_per_cm3": 3.1e+20, "valence_top_at": "Γ", "distance_to_the_next_valence_band_eV": 0.0}, "ground_state": {"method": "r²SCAN+rVV10", "program": "dft", "energy_above_hull_meV_per_atom": 70, "magnetic_order": "none"}, "notes_on_the_results": {"notes": ["Two bands meet at the valence top."], "on_the_method": {"known_error": "We have no test on bands as narrow as its holes', whose masses depend strongly on the functional, and whose real carriers often hop as small polarons, while in our tests the electrons' masses of 12 semiconductors were 8% off HSE06's."}}, "run_times": {"this_property": ["r²SCAN+rVV10 single point with band energies (10 atoms, 32 k-points, bands at 27 k-points): 20 s on 4 vCPUs (AMD EPYC).", "r²SCAN+rVV10 single point with band energies, 5 runs (10 atoms, 32 k-points): from 12 s (bands at 113 k-points) to 34 s (bands at 320 k-points) on 16 vCPUs, summing to 1.8 min.", "BoltzTraP2, band interpolation and Boltzmann transport (10 atoms, 3 bands, 310 irreducible k-points): 9 s on 4 vCPUs (AMD EPYC).", "Together these used 31 vCPU-minutes."]}}